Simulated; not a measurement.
{"formula": "NH6AsO4", "space_group": "I-42d", "property": "orbital make-up of the electronic states", "method": {"name": "r²SCAN, with Löwdin's projections of the states", "program": "our DFT code", "known_error": "In our tests on 61 crystals, our DFT code and VASP agreed within 0.05 eV on a centre and 1 point on a share nine times in ten, but another choice of orbitals often changes a share by 10 to 60% of itself, and typically moves a centre by 0.1 eV, or by 0.3 for an early metal's d and 0.7 for a metal's p."}, "notes": ["Our DFT code projects the states on free atoms' orbitals, made orthogonal by Löwdin's method, and our own script averages over energy, so counts and shares are approximate.", "A shell's centre is the mean energy of the middle 80% of its filled states, over all its element's atoms, and its marks are the means around their 10% and 90% points. Its count includes its share of the bonds, so a formally empty shell has one too.", "What a shell has below the lowest energy that is counted, as in the 2s bands of N, O and F, is left out, so its count can be short.", "Energies are from the valence-band top, and states are counted down to −12 eV, or −17 for As 4s. A shell may have gaps between its marks, so its centre is a mean and needn't be a level. Weight in a distant band can pull a mark far out, and the centre too.", "The shares of the highest filled and the lowest empty state are means over any states that are degenerate with them. Those within 0.3 eV can differ, since a flatter band nearby can outweigh that state.", "The rest of the states lies in shells that aren't named, such as most elements' outer s, or in no orbital, as between the atoms.", "The remaining notes are on the crystal's structure and ground state.", "The gap in r²SCAN is typically 20 to 30% too narrow, by our tests."], "caution": "The crystal's structure or ground state is in some doubt; see the notes after the results.", "structure": {"cell": {"a": 7.583, "c": 7.798}, "sites": [["N", "4a", 0, 0, 0], ["H", "8d", 0.3451, 0.25, 0.125], ["H", "16e", 0.0194, 0.6104, 0.3245], ["As", "4b", 0, 0, 0.5], ["O", "16e", 0.0916, 0.6604, 0.8718]], "relaxed_in": "r²SCAN", "starting_structure": "a calculated one from the Materials Project"}, "values": {"filled_shells": {"N 2p": {"electrons_per_atom": 4.2, "centre_eV": -6.23, "lower_mark_eV": -6.5, "upper_mark_eV": -4.1}, "H 1s": {"electrons_per_atom": 0.4, "centre_eV": -6.28, "lower_mark_eV": -7.3, "upper_mark_eV": -4.9}, "As 4s": {"electrons_per_atom": 0.5, "centre_eV": -8.28, "lower_mark_eV": -8.9, "upper_mark_eV": -5.6}, "As 4p": {"electrons_per_atom": 1.2, "centre_eV": -4.1, "lower_mark_eV": -6.3, "upper_mark_eV": -2.1}, "O 2p": {"electrons_per_atom": 5.0, "centre_eV": -1.87, "lower_mark_eV": -6.3, "upper_mark_eV": -0.2}}, "shares_within_0.3_eV_of_the_valence_band_top_percent": {"O 2p": 98, "N 2p": 1, "the rest": 1}, "shares_within_0.3_eV_of_the_conduction_band_bottom_percent": {"H 1s": 32, "As 4s": 23, "O 2p": 15, "the rest": 30}, "shares_of_the_highest_filled_state_percent": {"O 2p": 97, "N 2p": 2, "the rest": 1}, "shares_of_the_lowest_empty_state_percent": {"H 1s": 34, "As 4s": 22, "O 2p": 13, "the rest": 31}}, "ground_state": {"method": "r²SCAN", "program": "our DFT code", "energy_above_hull_meV_per_atom": 34, "magnetic_order": "none"}, "notes_on_the_results": {"notes": ["The remaining notes are on the crystal's structure and ground state.", "Learned potentials relaxed some other structures of this formula and put them higher, and DFT didn't calculate them, so one may still be lower."]}, "run_times": {"this_property": ["Our DFT code, r²SCAN single point with density of states (24 atoms, 5×5×5 k-mesh, 11×11×11 k-mesh for the density of states): 18 s on 16 vCPUs (AMD EPYC)."]}}